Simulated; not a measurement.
{"formula": "RbMn2PuI8", "space_group": "P-3", "property": "Bader charges", "method": {"name": "r²SCAN+U (U = 1.7 eV on Mn and 1 eV on Pu), with Bader's analysis of the density", "program": "our DFT code", "known_error": "In our tests on over 100 crystals, our DFT code's and VASP's mean charges of an element differed by 0.01 e in the median, and by about 0.3 e at most, in perchlorates, where our DFT code's match a calculation with all the electrons."}, "notes": ["A Bader charge is not an oxidation state: in a salt it's usually smaller, and in an alloy it also counts how the atoms share the space.", "Our own script averages the atoms' charges, and gives any maximum of the density on a bond between two like atoms of a non-metal or metalloid to those atoms.", "The values leave out spin–orbit coupling.", "The remaining notes are on the crystal's structure and ground state.", "In our tests on five chlorides and bromides, the gap in r²SCAN with a U was up to 1.5 eV too narrow.", "r²SCAN+U can choose the wrong magnetic order, or give one to a crystal that really has none."], "caution": "The crystal's structure or ground state is in some doubt; see the notes after the results.", "values": {"mean_charges_e": {"Rb": 0.9, "Mn": 1.17, "Pu": 1.8, "I": -0.63}, "mean_basin_volumes_Å3": {"Rb": 37.0, "Mn": 16.6, "Pu": 23.2, "I": 54.5}}, "structure": {"cell": {"a": 7.536, "c": 10.889}, "sites": [["Rb", "1a", 0, 0, 0], ["Mn", "2d", "1/3", "2/3", 0.2461], ["Pu", "1b", 0, 0, 0.5], ["I", "2d", "1/3", "2/3", 0.0041], ["I", "6g", 0.0147, 0.3367, 0.6727]], "relaxed_in": "r²SCAN+U (U = 1.7 eV on Mn and 1 eV on Pu)", "starting_structure": "a calculated one from the Alexandria database"}, "ground_state": {"method": "r²SCAN+U", "program": "our DFT code", "energy_above_hull_meV_per_atom": 60, "magnetic_order": "ferromagnetic", "kind_of_order_is_decided_in_this_method": false}, "notes_on_the_results": {"notes": ["The remaining notes are on the crystal's structure and ground state.", "The ground state's moments on plutonium are the spins alone, without the orbital moments that spin–orbit coupling brings. The real moments on plutonium, and their order, may be quite different, or they may vanish.", "The magnetic order is undecided, since the lowest states are too close to rank with confidence.", "The gap depends on the order: in r²SCAN+U and on the same k-points, another state, with opposed spins and no net moment, has a gap that is 0.11 eV wider.", "An order of the f orbitals strains the crystal by up to 0.3% and shifts atoms by up to 0.01 Å, which is averaged out in the structure that is given."]}, "run_times": {"this_property": ["Our DFT code, r²SCAN+U single point with Bader charges (12 atoms, 80 k-points, spin-polarised): 91 s on 16 vCPUs (Intel Xeon)."]}}